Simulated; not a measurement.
{"material": "amorphous Ge₃₉P₅Te₅₆", "nominal_atomic_percent": {"Ge": 39.0, "P": 5.0, "Te": 56.0}, "how_its_cells_were_made": "A learned potential (a NEP) cooled 6 melts of about 100 atoms (starting temperature 1200 K) at 0.7 to 2.1 K/ps, under 0.3 GPa, and another, PET-MAD, annealed them. VASP, in r²SCAN+rVV10 without spin, then relaxed each glass's atoms and volume at 0 K. The melts were cooled under a load, which was chosen to bring six trial glasses near their measured densities. So fast a quench leaves more disorder than a real glass has, and the composition may really crystallise or unmix.", "cell": "Number 6 of 6. One cell's values scatter about the glass's.", "atoms_in_the_cell": {"Ge": 39, "P": 6, "Te": 56}, "structure": {"method": "A learned potential's quench, last relaxed in r²SCAN+rVV10 by our DFT code.", "cubic_cell_side_angstrom": 14.651, "positions_angstrom": {"Ge": [[6.12, 0.01, 6.39], [5.28, 12.43, 14.5], [0.41, 9.58, 5.04], [9.9, 5.17, 2.77], [2.98, 5.13, 0.92], [11.11, 2.82, 5.99], [10.48, 8.01, 11.25], [5.45, 13.47, 3.07], [0.28, 13.69, 2.5], [10.0, 14.64, 13.09], [10.09, 7.34, 0.24], [1.63, 7.87, 12.33], [13.9, 6.05, 4.46], [9.4, 3.12, 10.9], [2.05, 14.19, 13.67], [12.91, 7.61, 11.66], [3.78, 4.18, 5.74], [6.25, 11.45, 6.43], [4.39, 7.69, 7.96], [1.78, 10.4, 0.79], [7.17, 4.19, 10.38], [11.76, 9.79, 4.75], [6.75, 5.46, 0.05], [7.85, 9.59, 9.0], [10.44, 10.04, 7.72], [14.3, 11.39, 7.87], [3.31, 2.11, 10.64], [4.81, 4.37, 8.02], [7.38, 3.29, 4.79], [14.22, 0.31, 13.39], [4.34, 10.24, 10.3], [0.37, 14.31, 9.79], [8.5, 11.08, 0.36], [11.19, 4.57, 9.94], [2.79, 6.03, 4.28], [3.71, 5.98, 11.96], [8.57, 11.75, 5.02], [14.36, 1.47, 3.03], [12.1, 13.29, 5.47]], "P": [[2.93, 12.56, 0.55], [13.68, 10.69, 10.13], [2.7, 13.86, 2.29], [12.72, 9.83, 6.87], [3.94, 7.73, 3.0], [3.13, 7.44, 0.96]], "Te": [[5.61, 4.0, 12.52], [4.19, 12.83, 5.57], [10.9, 5.34, 5.19], [0.07, 1.81, 11.25], [5.03, 1.99, 4.7], [14.17, 11.83, 0.83], [0.1, 12.41, 4.76], [6.67, 5.77, 5.0], [6.2, 11.86, 9.1], [9.74, 12.64, 7.25], [3.86, 14.18, 11.79], [0.19, 8.43, 9.96], [2.79, 5.08, 9.54], [5.92, 8.94, 6.09], [0.9, 12.11, 11.13], [1.27, 6.99, 6.18], [11.78, 1.06, 4.05], [12.62, 3.25, 8.1], [7.06, 11.24, 12.74], [2.04, 4.24, 13.37], [11.77, 5.44, 0.99], [1.79, 0.8, 6.05], [13.53, 2.09, 0.53], [5.86, 8.05, 10.32], [1.14, 4.62, 2.72], [11.26, 9.63, 14.64], [8.86, 6.52, 12.71], [8.38, 14.01, 11.12], [13.44, 8.42, 3.13], [1.29, 3.43, 6.47], [5.82, 2.15, 9.19], [13.89, 8.3, 13.98], [2.71, 9.87, 8.31], [3.01, 1.28, 0.84], [13.02, 5.01, 11.75], [13.0, 13.76, 8.3], [6.16, 0.27, 0.48], [7.08, 5.69, 7.89], [5.24, 7.67, 14.29], [8.36, 7.23, 2.22], [12.25, 13.4, 12.51], [2.71, 9.95, 3.51], [8.58, 2.97, 2.48], [2.74, 0.09, 8.62], [9.44, 8.83, 5.48], [10.45, 6.85, 8.9], [10.13, 0.96, 9.65], [10.98, 11.9, 3.33], [8.89, 13.83, 0.75], [9.98, 2.59, 13.39], [6.22, 11.03, 1.98], [5.2, 4.14, 1.79], [3.03, 10.09, 12.75], [7.76, 14.31, 4.22], [9.54, 10.43, 11.03], [8.69, 2.27, 6.86]]}}, "density": {"method": "The volume that VASP's r²SCAN+rVV10 gave after the learned potential's quench.", "known_error": "It was about 4% under the measured density in 32 chalcogenide glasses and films.", "g_per_cm3": 5.37}, "thermal_conductivity": {"method": "Calculated by the harmonic theory of Allen and Feldman, in r²SCAN+rVV10 without spin, by our plane-wave PAW DFT code. That relaxed the cell's atoms again at its volume, to 0.003 eV/Å, and found its force constants by perturbation theory, at 300 eV and Γ. They were interpolated to 4×4×4 wavevectors. The long-ranged forces of the Born charges are left out in this cell, where the filled and empty levels at that k-point, which may be a defect's, lie within 0.5 eV, and the levels there are smeared by 0.05 eV. A mode's diffusivity sums its couplings to the others by the heat flux, and we gave that sum's delta function a Gaussian's standard deviation of 0.32 meV, which is four spacings of the lower half of the modes. The modes have Bose–Einstein statistics, and the structure is frozen at every temperature. Anharmonicity, the long free paths of sound waves, any electrons' heat and a film's interfaces are left out.", "known_error": "It usually reads low, and it failed its check on changes. For about 35 chalcogenide glasses and films at room temperature, it gave a median of about 0.75 of the measured value, and 0.6 to 1.15 for eight in ten. Most bulk selenides read about 0.7, as did Ge₂Sb₂Te₅, the best-measured film, while one laboratory's films and two Te-rich glasses mostly read high. It followed the changes among bulk Ge–Ga–Se glasses, but among like tellurides it did worse than assuming none. Other temperatures are unchecked, and many such glasses soften or crystallise below 600 K.", "at_300_k_w_per_m_k": 0.147, "along_x_y_and_z_at_300_k_w_per_m_k": [0.149, 0.137, 0.156], "by_temperature_w_per_m_k": {"100 K": 0.138, "150 K": 0.143, "200 K": 0.146, "250 K": 0.147, "300 K": 0.147, "400 K": 0.148, "500 K": 0.148, "600 K": 0.148}}, "notes_on_the_results": {"remarks": ["1 of the 6 melts showed Bragg peaks at first, and ended amorphous only when cooled again, faster."]}, "run_times": ["r²SCAN+rVV10 relaxation, perturbation theory and Allen–Feldman sums in our DFT code (101 atoms): 880 s on 16 vCPUs (AMD EPYC)."]}